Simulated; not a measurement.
{"formula": "Cu2Au13", "space_group": "P-1", "property": "relaxed structure and formation energy", "method": {"name": "r²SCAN", "program": "dft", "known_error": "On alloys and other crystals with few anions or none in our tests, it missed measured formation enthalpies by 0.05 eV per atom and volumes by 1.5% on average. Its competing phases and elements may have used any of our builds. Put on one zero, their energies agreed within 0.13 meV per atom in nine of ten, but about one magnetic run in fifty ended in another state."}, "notes": ["A learned potential took the relaxation's first steps, and DFT finished it. No distortion of lower symmetry was looked for, except any that an order of spins or orbitals brings, so the crystal may be unstable against one.", "The values with spin–orbit coupling rest on a further run, with no atom moved. All the others leave it out.", "The hull is built from a list of measured and predicted phases of these elements, in the same method. Most of those were relaxed by a learned potential and then loosely by DFT, which in a few left the potential's cell as it was.", "In our tests the cohesive energies of 22 transition metals missed by 0.4 eV per atom on average, and a compound carries its elements' errors in proportion.", "The states at the Fermi level are averaged over about 0.1 eV.", "A label such as Au1 counts that element's sites, in the structure's order.", "The formation energy is relative to fcc Cu and fcc Au.", "Our list of phases has no other structure of this formula, so none was compared."], "values": {"formation_energy_eV_per_atom": -0.005, "energy_above_hull_meV_per_atom": 13, "cohesive_energy_eV_per_atom": 3.49, "band_gap_eV": 0.0, "states_at_fermi_level_per_eV_per_atom": 0.26, "unenhanced_sommerfeld_coefficient_mJ_per_K2_per_mol_of_atoms": 0.62, "density_g_per_cm3": 17.68, "volume_Å3_per_atom": 16.83, "magnetic_order": "none", "formation_energy_with_spin_orbit_eV_per_atom": -0.01, "band_gap_with_spin_orbit_eV": 0.0, "states_at_fermi_level_with_spin_orbit_per_eV_per_atom": 0.28, "dimensions_of_bonding": 3, "is_polar": false, "nearest_neighbours_Å": {"Cu–Au": 2.79, "Au–Au": 2.81}, "neighbours": {"Cu": "12 Au at 2.79 to 2.93 Å [cuboctahedron]", "Au1, Au2 and Au6": "10 Au at 2.81 to 2.97 Å and 2 Cu at 2.84 to 2.91 Å [cuboctahedron]", "Au3": "2 Cu at 2.82 Å and 10 Au at 2.82 to 2.97 Å [cuboctahedron]", "Au4 and Au7": "11 Au at 2.82 to 2.96 Å and 1 Cu at 2.79 to 2.84 Å [cuboctahedron]", "Au5": "9 Au at 2.81 to 2.96 Å and 3 Cu (1 at 2.84, 1 at 2.85 and 1 at 2.93 Å) [cuboctahedron]"}, "lowest_mixture_of_other_formulas": [{"formula": "Au", "share_of_atoms": 0.6}, {"formula": "CuAu2", "space_group": "I4/mmm", "share_of_atoms": 0.4, "formation_energy_eV_per_atom": -0.046, "structure_is_from": "Alexandria"}], "energy_above_that_mixture_meV_per_atom": 13}, "structure": {"cell": {"a": 5.008, "b": 7.032, "c": 7.617, "alpha": 71.16, "beta": 84.1, "gamma": 88.97}, "sites": [["Cu", "2i", 0.1326, 0.2675, 0.2011], ["Au", "1a", 0, 0, 0], ["Au", "2i", 0.0672, 0.1298, 0.5973], ["Au", "2i", 0.1942, 0.3995, 0.808], ["Au", "2i", 0.2653, 0.5298, 0.3965], ["Au", "2i", 0.3288, 0.6621, 0.9989], ["Au", "2i", 0.4, 0.7961, 0.6064], ["Au", "2i", 0.4564, 0.9403, 0.2007]], "relaxed_in": "r²SCAN", "before_relaxation": {"source": "a calculated one from the Alexandria database", "space_group": "P-1", "cell": {"a": 5.135, "b": 7.077, "c": 7.619, "alpha": 72.18, "beta": 83.29, "gamma": 89.04}, "sites": [["Cu", "2i", 0.1313, 0.2669, 0.2014], ["Au", "1a", 0, 0, 0], ["Au", "2i", 0.0683, 0.1306, 0.597], ["Au", "2i", 0.1924, 0.3995, 0.8081], ["Au", "2i", 0.2654, 0.5288, 0.3971], ["Au", "2i", 0.3318, 0.6629, 0.9995], ["Au", "2i", 0.3978, 0.7962, 0.6052], ["Au", "2i", 0.4557, 0.9395, 0.2006]]}}, "notes_on_the_results": {"notes": ["The relaxed crystal is itself among the listed phases, one from Alexandria.", "No lower state came from starting with parallel spins."]}, "run_times": {"relaxation_and_ground_state": ["The learned potential PET-MAD, first guess at the structure, which DFT may not use (15 atoms): 16 s on 4 vCPUs (AMD EPYC).", "r²SCAN single point, 5 runs (15 atoms): from 19 s (128 k-points, light settings) to 83 s (128 k-points, spin-polarised, light settings) on 4 vCPUs, summing to 3.8 min.", "r²SCAN relaxation (15 atoms, 160 k-points, 7 steps): 1.8 min on 4 vCPUs (Intel Xeon 6975P-C).", "r²SCAN relaxation (15 atoms, 360 k-points, 5 steps): 53 s on 16 vCPUs (Intel Xeon).", "r²SCAN single point with band energies (15 atoms, 192 k-points, bands at 490 k-points): 41 s on 16 vCPUs (AMD EPYC).", "r²SCAN single point with density of states (15 atoms, 72 k-points, 576-point k-mesh for the density of states): 18 s on 16 vCPUs (AMD EPYC).", "r²SCAN+SOC single point with density of states (15 atoms, 72 k-points, 576-point k-mesh for the density of states): 4.8 min on 16 vCPUs (AMD EPYC).", "Together these used 2.2 vCPU-hours."]}}